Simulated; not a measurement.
{"formula": "KNOF2", "space_group": "Pnma", "property": "surface energy and band edges", "of": {"face": "(2 1 0)", "termination": "F, with N at 0.35 Å beneath it as cut"}, "method": {"name": "r²SCAN on a slab, with HSE06 for the band edges that are marked so", "program": "dft", "known_error": "In our tests on ten faces, ionisation energies were on average 0.4 eV off in HSE06 and 0.8 in r²SCAN, and up to 1.1 and 1.7 too low (MgO), and seven faces' affinities 0.3 and 0.4 eV off on average, and up to 0.9 and 1.2; the surface energy is untested."}, "notes": ["The band edges are the crystal's own, and leave out the face's states in the gap.", "The cut breaks 7.7 K–F (2.64 to 2.65 Å) and 3.8 K–O (3.24 Å) bonds per nm², for the two new faces together.", "The slab is bare and stoichiometric. A learned potential (PET-OMat) chose its cut and starting positions, from which r²SCAN relaxed it, with its middle held. A reconstruction may have been missed.", "The remaining notes are on the crystal's structure and ground state.", "The gap in r²SCAN is typically 20 to 30% too narrow, by our tests."], "caution": "The crystal's structure or ground state is in some doubt; see the notes after the results.", "structure": {"cell": {"a": 6.838, "b": 6.279, "c": 7.309}, "sites": [["K", "4c", 0.1152, 0.25, 0.1172], ["N", "4c", 0.0191, 0.25, 0.7117], ["O", "4c", 0.0485, 0.25, 0.5628], ["F", "8d", 0.1739, 0.0186, 0.8156]], "relaxed_in": "r²SCAN", "starting_structure": "a calculated one from the Materials Project", "slab": {"atoms": 120, "thickness_A": 18.0, "surface_cell": {"a": 7.31, "b": 14.3, "gamma": 90.0}}}, "values": {"surface_energy_J_per_m2": 0.17, "ionisation_energy_eV": 7.45, "electron_affinity_eV": 3.69, "ionisation_energy_hse06_eV": 8.27, "electron_affinity_hse06_eV": 3.16, "gap_at_face_eV": 3.58, "filled_surface_states_above_valence_top_eV": 0.19, "tensile_surface_stress_averaged_over_directions_N_per_m": 0.1, "outer_atoms_move_out_from_slab_middle_A": {"F": -0.14}}, "ground_state": {"method": "r²SCAN", "program": "dft", "energy_above_hull_meV_per_atom": 0, "magnetic_order": "none"}, "notes_on_the_results": {"notes": ["The remaining notes are on the crystal's structure and ground state.", "The crystal's relaxation moved far from the starting structure."]}, "run_times": {"this_property": ["The learned potential PET-OMat, first guess at the structure, which DFT may not use (20 atoms): 8 s on 4 vCPUs (AMD EPYC).", "The learned potential PET-OMat, screening and relaxations of candidate slabs, 3 runs (at most 128 atoms): from 3.0 min (1 face) to 16 min (12 faces) on 16 vCPUs (AMD EPYC), summing to 23 min.", "r²SCAN relaxation in a fixed cell, 10 runs (cell with vacuum): from 18 s (60 atoms, 9 k-points, 7 steps) to 3.2 min (120 atoms, 6 k-points, 7 steps) on 16 vCPUs, summing to 8.7 min.", "r²SCAN single point, 9 runs (cell with vacuum): from 10 s (80 atoms, 2 k-points) to 50 s (120 atoms, 6 k-points) on 16 vCPUs (Intel Xeon), summing to 3.9 min.", "r²SCAN single point, 9 runs: from 14 s (20 atoms, 48 k-points) to 71 s (40 atoms, 12 k-points, cell with vacuum) on 4 vCPUs (Intel Xeon), summing to 5.0 min.", "r²SCAN single point with band energies, 5 runs (cell with vacuum): from 33 s (60 atoms, 12 k-points, bands at 16 k-points) to 91 s (120 atoms, 6 k-points, bands at 14 k-points) on 16 vCPUs (Intel Xeon), summing to 4.9 min.", "r²SCAN single point with band energies, 2 runs (20 atoms, bands at 1 k-point): 11 s (3×3×3 k-mesh) and 12 s (36 k-points) on 4 vCPUs (Intel Xeon).", "HSE06 single point with band energies (20 atoms, 3×3×3 k-mesh, bands at 2 k-points): 19 s on 16 vCPUs (Intel Xeon).", "HSE06 single point, 5 runs (cell with vacuum): from 32 s (40 atoms, 4 k-points) to 1.9 min (80 atoms, 2 k-points) on 16 vCPUs (Intel Xeon), summing to 4.8 min.", "Together these used 12 vCPU-hours.", "These runs were for 5 cuts of its faces together."]}}